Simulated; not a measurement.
{"formula": "YZnGa6", "space_group": "Cmmm", "property": "relaxed structure and formation energy", "method": {"name": "r²SCAN", "program": "dft", "known_error": "On alloys and other crystals with few anions or none in our tests, it missed measured formation enthalpies by 0.05 eV per atom and volumes by 1.5% on average. Its competing phases and elements may have used any of our builds. Put on one zero, their energies agreed within 0.13 meV per atom in nine of ten, but about one magnetic run in fifty ended in another state."}, "notes": ["A learned potential took the relaxation's first steps, and DFT finished it. No distortion of lower symmetry was looked for, except any that an order of spins or orbitals brings, so the crystal may be unstable against one.", "The hull is built from a list of measured and predicted phases of these elements, in the same method. Most of those were relaxed by a learned potential and then loosely by DFT, which in a few left the potential's cell as it was.", "In our tests the cohesive energies of 22 transition metals missed by 0.4 eV per atom on average, and a compound carries its elements' errors in proportion.", "The states at the Fermi level are averaged over about 0.1 eV.", "A label such as Ga1 counts that element's sites, in the structure's order.", "The formation energy is relative to hcp Y (ferromagnetic in r²SCAN, unlike the real metal; the moments lower that metal by about 40 meV per Y atom), hcp Zn and α-Ga.", "Our list of phases has no other structure of this formula, so none was compared."], "structure": {"cell": {"a": 6.519, "b": 10.279, "c": 4.437}, "sites": [["Y", "2a", 0, 0, 0], ["Zn", "2b", 0.5, 0, 0], ["Ga", "4e", 0.25, 0.25, 0], ["Ga", "4h", 0.3021, 0, 0.5], ["Ga", "4j", 0, 0.2092, 0.5]], "relaxed_in": "r²SCAN", "before_relaxation": {"source": "a calculated one from the Alexandria database", "space_group": "Cmmm", "cell": {"a": 6.693, "b": 10.264, "c": 4.458}, "sites": [["Y", "2a", 0, 0, 0], ["Zn", "2b", 0.5, 0, 0], ["Ga", "4e", 0.25, 0.25, 0], ["Ga", "4h", 0.2994, 0, 0.5], ["Ga", "4j", 0, 0.2145, 0.5]]}}, "values": {"formation_energy_eV_per_atom": -0.163, "energy_above_hull_meV_per_atom": 152, "cohesive_energy_eV_per_atom": 2.99, "band_gap_eV": 0.0, "states_at_fermi_level_per_eV_per_atom": 0.36, "unenhanced_sommerfeld_coefficient_mJ_per_K2_per_mol_of_atoms": 0.84, "density_g_per_cm3": 6.4, "volume_Å3_per_atom": 18.58, "magnetic_order": "none", "dimensions_of_bonding": 3, "is_polar": false, "nearest_neighbours_Å": {"Zn–Ga": 2.57, "Ga–Ga": 2.58, "Y–Ga": 2.97}, "neighbours": {"Y": "12 Ga (4 at 2.97, 4 at 3.04 and 4 at 3.09 Å) and 2 Zn at 3.26 Å", "Zn": "8 Ga (4 at 2.57 and 4 at 3.04 Å) and 2 Y at 3.26 Å", "Ga1": "6 Ga (4 at 2.78 and 2 at 3.26 Å), 2 Y at 3.04 Å and 2 Zn at 3.04 Å", "Ga2": "2 Zn at 2.57 Å, 5 Ga (1 at 2.58, 2 at 2.92 and 2 at 3.26 Å) and 2 Y at 2.97 Å", "Ga3": "8 Ga (4 at 2.78, 2 at 2.92 and 2 at 3.26 Å) and 2 Y at 3.09 Å"}, "lowest_mixture_of_other_formulas": [{"formula": "YGa6", "space_group": "P4/nbm", "share_of_atoms": 0.438, "formation_energy_eV_per_atom": -0.345, "structure_is_from": "the Materials Project"}, {"formula": "YZn2Ga2", "space_group": "I4/mmm", "share_of_atoms": 0.312, "formation_energy_eV_per_atom": -0.524, "structure_is_by_analogy": true}, {"formula": "Ga", "share_of_atoms": 0.25}], "energy_above_that_mixture_meV_per_atom": 152}, "notes_on_the_results": {"notes": ["No moments survive from a start with parallel spins."]}, "run_times": {"relaxation_and_ground_state": ["The learned potential PET-MAD, first guess at the structure, which DFT may not use (8 atoms): 10 s on 4 vCPUs (AMD EPYC).", "r²SCAN single point, 4 runs (8 atoms): from 11 s (240 k-points, light settings) to 24 s (576 k-points) on 4 vCPUs (Intel Xeon), summing to 73 s.", "r²SCAN relaxation, 2 runs (8 atoms): 16 s (576 k-points, 6 steps) and 17 s (252 k-points, 9 steps) on 16 vCPUs (Intel Xeon).", "r²SCAN single point with band energies (8 atoms, 288 k-points, bands at 249 k-points): 14 s on 16 vCPUs (Intel Xeon).", "Together these used 18 vCPU-minutes."]}}